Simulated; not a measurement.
{"formula": "Ba2MgMoO6", "space_group": "Fm-3m", "property": "point defect", "of": {"defect": "La on Ba's site"}, "method": {"name": "r²SCAN supercell at one k-point, searched from several starting structures in PBEsol, relaxed in VASP, given its energies by single points in our DFT code, corrected for its size, and set against HSE06's band edges", "program": "VASP 6.6.1 for the supercells' structures, with our DFT code for their energies, our DFT code for the band edges and the permittivity, and pydefect 0.10.1 for the correction", "known_error": "Twenty donors' levels were 0.15 eV from measured ones on average, but the seven deeper than 0.1 eV were 0.4 off and the worst 1.4; formation energies were 0.5 eV off for Schottky and Frenkel pairs, nearly all in halides, and a like calculation of neutral oxygen vacancies was 0.8 eV off. All those tests but the oxygen vacancies' had VASP's energies for the supercells, and not our DFT code's. The cells weren't relaxed again in our DFT code, which would usually change the energies only slightly. A capture's relaxation and emission peak are more sensitive to that."}, "notes": ["Charges from +1 to −1 were calculated, in a supercell of 60 atoms whose images lie 9.9 Å apart. There, at one mean-value k-point, away from Γ, VASP relaxed ten defect structures with PBEsol, and then, with r²SCAN, the best at each charge that the defect held. A relaxation stops, often at its first step in the second functional, once it is predicted to gain under 4 meV more in the first or 8 meV in the second, and that gain is counted. One that runs out of steps may have up to 50 meV left. The size correction (after Kumagai and Oba) uses a static permittivity of 23.", "Only the nearest neighbours are listed, so longer bonds may be left out. In such a compound of Mo, HSE06's gap may be too wide as well as too narrow, and the levels' depths err with it. The edges' error also passes into the formation energies of charged states, and of those with a shallow or localised carrier.", "The remaining notes are on the crystal's structure and ground state.", "The gap in r²SCAN is typically 20 to 30% too narrow, by our tests."], "caution": "Some of these results are doubtful; see the notes after them.", "structure": {"cell": {"a": 8.098}, "sites": [["Ba", "8c", 0.25, 0.25, 0.25], ["Mg", "4a", 0, 0, 0], ["Mo", "4b", 0.5, 0.5, 0.5], ["O", "24e", 0.2618, 0, 0]], "relaxed_in": "r²SCAN", "starting_structure": "a calculated one from the Materials Cloud three-dimensional crystals database, as copied in the data set Massive Atomic Diversity"}, "values": {"host_band_gap_eV": 3.46, "stable_charges": [1, 0], "further_charges_may_be_stable": true, "transition_levels": [{"charges": "+1/0", "above_valence_band_eV": 2.88, "below_conduction_band_eV": 0.57, "kind": "electron localised at the defect"}], "formation_energy_with_fermi_level_at_valence_band_top_eV": {"+1": -2.87, "0": 0.01}, "formation_energy_with_fermi_level_in_mid_gap_eV": -1.14, "growth_for_these_energies": {"favours_the_defect": "most", "chemical_potentials_from_elements_at_0_K_eV": {"La": -4.12, "Ba": -2.86}, "in_equilibrium_with": ["solid MgO from the Materials Project", "solid BaMoO₃ from the Materials Project", "solid La₅Mo₂O₁₂ (structure by analogy)"]}, "unpaired_electrons": {"+1": 0, "0": 1}, "capture_of_a_carrier": {"charge_before": 0, "captures": "hole", "zero_phonon_line_eV": 2.88, "relaxation_energy_eV": 0.88, "mean_phonon_energy_meV": 70, "huang_rhys_factor": 12.5, "classical_barrier_to_nonradiative_capture_eV": 1.14, "emission_peak_if_radiative_eV": 2.0, "emission_width_at_300_K_eV": 0.63}}, "ground_state": {"method": "r²SCAN", "program": "our DFT code", "energy_above_hull_meV_per_atom": 0, "magnetic_order": "none"}, "notes_on_the_results": {"notes": ["Aligned by the mean electrostatic potential, HSE06's valence-band top lies 0.75 eV below r²SCAN's, and its conduction-band bottom 0.24 eV above r²SCAN's, whose gap is 2.47 eV with the supercell's settings. Unless it is said below, a deep level stays put while those edges move, so its depth changes by that edge's shift.", "The formation energies and levels are from single points in our DFT code with r²SCAN, at the same k-point, on the structures that VASP relaxed: the perfect cell's and the defect's at charges of +1 and 0, and also as the trapped electron distorts it. The elements' energies are our DFT code's too, as the chemical potentials are. The structures, the spins, the orbitals that decide which states count and the relaxation that follows a capture are VASP's. So are r²SCAN's own gap and band edges above, and the energy by which the perfect crystal traps a carrier, which therefore compares only roughly with the energies here.", "At the level (+1/0) the electron is localised on a single Mo (one with 6 O neighbours). Its energy is taken from the orbital that it fills, in the distorted cell with that orbital empty, since r²SCAN would spread it out, and moves with the conduction-band bottom from r²SCAN to HSE06. It isn't known whether the defect can turn negative, since no starting structure put a second electron into the first one's distortion.", "At a charge of +1, it has 12 O at 2.74 to 2.81 Å, where Ba had 12 O at 2.86 Å. At a charge of 0 the defect has the localised electron. 69% of its orbital is on one Mo, with 14% in all on two O nearby. The Mo's 6 bonds to O, of 1.92 to 1.94 Å, change by between −0.02 and +0.09 Å. Farther out, one La at 3.47 Å moves most, by 0.23 Å inwards.", "At a charge of 0 the defect can capture a hole from the valence-band top, which frees 2.88 eV. The atoms then move, by 3.0 amu^½ Å in mass-weighted distance, and give 0.88 eV to phonons, so the emission peaks at 2.00 eV. Of that relaxation, 0.38 eV is the correction for the cell's size, mostly for the ions' polarisation beyond it. The motion and its forces are only those within the cell. By the forces that set off that motion, the phonons' mean energy is 70 meV, and so the Huang–Rhys factor is 12. That makes the band 0.59 eV wide at half its height in the cold, and 0.63 eV at 300 K. The two states' parabolas cross 1.1 eV up, which is the classical barrier to capture without light. Any error in HSE06's gap passes into these energies. Stiff modes rule the phonons' mean energy, so the Huang–Rhys factor is a lower bound. The hole is taken from its band's edge, though by this method it first traps itself in this crystal, by 0.47 eV, which would lower the zero-phonon line by as much. In our tests in GaN, this method's emission peaks were 0.15 to 0.9 eV too low.", "Where La has a partly filled d or f shell, its levels are less sure, since r²SCAN misplaces such a shell. At a charge of −1 the extra electrons spread widely from each of the search's usual starting structures that settled in PBEsol, whose conduction band lies too low. So four distorted starting structures were relaxed again at a k-point where that band lies 0.06 eV higher. None gave a settled structure with those electrons localised in the gap. A DX centre isn't ruled out.", "By this method an electron also traps itself in the perfect crystal, by 0.27 eV, so no more than the rest of its depth binds it to the defect.", "O₂ is taken as no richer than at 1000 K and 1 bar, and all else is at 0 K. With the Fermi level less than 2.87 eV above the valence-band top its energy is below zero, so it would form until it had pushed the Fermi level back."]}, "run_times": {"this_property": ["Our DFT code, r²SCAN single point (10 atoms, 4×4×4 k-mesh): 5 s on 4 vCPUs (AMD EPYC).", "Our DFT code, HSE06 single point (10 atoms, 4×4×4 k-mesh): 8 s on 16 vCPUs (AMD EPYC).", "Our DFT code, r²SCAN single point with band energies (10 atoms, 5×5×5 k-mesh, bands at 4 k-points): 6 s on 4 vCPUs (Intel Xeon).", "Our DFT code, r²SCAN DFPT Γ-point phonons, permittivity and Born charges with their ground state (10 atoms, 5×5×5 k-mesh, further k-points of its own for the field's response): 22 s on 16 vCPUs (Intel Xeon).", "pydefect, finite-size charge corrections, 14 runs: 1 to 4 s each on 4 vCPUs, summing to 33 s.", "Our DFT code, r²SCAN single point, 4 runs (60 atoms, 1 k-point): from 20 s to 78 s (spin-polarised) on 4 vCPUs (Intel Xeon), summing to 3.1 min.", "Our DFT code, r²SCAN single point with band energies (10 atoms, 5×5×5 k-mesh, bands at 16 k-points): 15 s on 4 vCPUs (Intel Xeon).", "Its runs, timed or not, include those on the perfect crystal, and any on an element, but not those behind its hull of competing phases."]}}